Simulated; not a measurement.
{"formula": "Zn2Ge3O8", "space_group": "P4_332", "property": "large polarons", "method": {"name": "r²SCAN, by Fröhlich's model and Feynman's solution of it, from the band masses, the Born charges and the vibrations at Γ", "program": "dft", "known_error": "In our tests on six simple semiconductors and halides, the electrons' coupling lay within 20% of the value that follows from measurements in five (listed by Devreese, arXiv:cond-mat/0004497) and was half of it in CuCl (whose measured phonon we took from memory), and holes, edges of d or f bands and compounds of Pb, Bi or Po weren't tested."}, "notes": ["Masses are in electron masses, at the polar phonons' energy from each band edge, and α is the Fröhlich coupling. The model leaves out short-range forces, which can trap a carrier whatever its α.", "The remaining notes are on the crystal's structure and ground state.", "The gap in r²SCAN is typically 20 to 30% too narrow, by our tests."], "values": {"electron_frohlich_coupling": 1.23, "electron_polaron_binding_meV": 95, "electron_polaron_mass_m_e": 0.37, "hole_frohlich_coupling": null, "hole_polaron_binding_meV": null, "hole_polaron_mass_m_e": null, "mean_longitudinal_polar_phonon_meV": 76}, "structure": {"cell": {"a": 8.217}, "sites": [["Zn", "8c", 0.0027, 0.0027, 0.0027], ["Ge", "12d", 0.125, 0.3714, 0.8786], ["O", "8c", 0.3877, 0.3877, 0.3877], ["O", "24e", 0.0986, 0.1394, 0.3959]], "relaxed_in": "r²SCAN", "starting_structure": "a calculated one from the Materials Project"}, "ground_state": {"method": "r²SCAN", "program": "dft", "energy_above_hull_meV_per_atom": 5, "magnetic_order": "none"}, "notes_on_the_results": {"notes": ["ε∞ is 3.69 and ε₀ is 9.57, and 1/ε∞ − 1/ε₀, as a mean over directions, is 0.167. The longitudinal polar modes that screen most lie between 45 and 96 meV.", "Electrons, at Γ: the conductivity mass is 0.29, and α uses ⟨√m⟩² = 0.29. Summed over the polar modes, α is 1.23, and with a mean phonon of 76 meV the length √(ħ/2mω) is 13.1 Å. The polaron is bound by 94.9 meV, and its mass is 0.37.", "Holes, at M: the conductivity mass is 2.9, and α uses ⟨√m⟩² = 3.8, over 2 bands. Summed over the polar modes, α is 4.39, and with a mean phonon of 76 meV the length √(ħ/2mω) is 3.6 Å. The polaron is bound by 357 meV, and its mass is 14. With the band's anisotropy, the coupling is taken to add to the polaron's mass as α = 5.40 would in a round band. The bands' mixing, which is left out, would make the polaron heavier. By direction and band, the masses run from about 1.2 to 9.2 or more, so one mass stands for them only roughly. So heavy a carrier, with so short a length, may really be a small polaron, which this model doesn't describe. None of these numbers for the holes counts as a value, since in r²SCAN another valley, or a flat stretch of the band, lies within 0.05 eV of their edge, and the model leaves that out."]}, "run_times": {"this_property": ["r²SCAN DFPT Γ-point phonons, permittivity and Born charges with their ground state (52 atoms, 3×3×3 k-mesh, 4×4×4 k-mesh for the field's response in a reduced basis): 14 min on 16 vCPUs (AMD EPYC).", "r²SCAN single point with band energies, 3 runs (52 atoms, 3×3×3 k-mesh): from 14 s (bands at 8 k-points) to 2.1 min (bands at 49 k-points) on 16 vCPUs, summing to 4.0 min.", "r²SCAN single point with band energies (52 atoms, 3×3×3 k-mesh, bands at 3 k-points): 28 s on 4 vCPUs (AMD EPYC).", "Together these used 4.9 vCPU-hours."]}}